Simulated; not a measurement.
{"formula": "Cs2HgCl4", "space_group": "Pnma", "property": "the elastic constants, and the bulk, shear and Young's moduli", "method": {"name": "small strains, starting from the crystal as relaxed in BLYP", "program": "our DFT code", "run_in": "BLYP", "as_run": ["Our DFT code strained the relaxed crystal, in BLYP."], "in_general": "The cell is strained slightly along each independent direction, its atoms are relaxed, and the elastic constants are read from the stresses, in the ground state's own method and magnetic order. The moduli are Hill's means for a dense polycrystal at 0 K. They say how a perfect crystal gives at first, and nothing of when it yields or breaks. Our DFT code, VASP or ABINIT gives the forces and stresses, and our own scripts fit the constants to them. Outside our DFT code they also relax the atoms, and they correct VASP's stress for its cutoff."}, "notes": ["Our DFT code strained the relaxed crystal, in BLYP."], "caution": "Some of these results are doubtful; see the notes after them.", "structure": {"cell": {"a": 10.219, "b": 8.125, "c": 14.643}, "sites": [["Cs", "4c", 0.0146, 0.25, 0.1859], ["Cs", "4c", 0.3801, 0.25, 0.9402], ["Hg", "4c", 0.2875, 0.25, 0.5745], ["Cl", "4c", 0.0339, 0.25, 0.9285], ["Cl", "4c", 0.1844, 0.25, 0.4096], ["Cl", "8d", 0.1781, 0.5058, 0.6465]], "relaxed_in": "BLYP", "starting_structure": "a calculated one from the Materials Project"}, "values": {"bulk_modulus_in_GPa": null, "shear_modulus_in_GPa": null, "Young's_modulus_in_GPa": null}, "notes_on_the_results": {"notes": ["Stiffness: a strain of about 1% moves atoms by up to 0.49 Å, and that cell ends about 2 meV per atom below the relaxed crystal. So the crystal is unstable, or only a small barrier keeps it from a lower structure, and there are no reliable elastic constants. Atoms of the site Cl2 move furthest, one of them roughly along b, under the strain ε₁ = +1%, ε₄ = +1.5% (x along a and y in the plane of a and b).", "A linear fit to the stresses all the same gives, in GPa, C₁₁ = 12.6, C₁₂ = 3.8, C₁₃ = 3.2, C₂₂ = 8.7, C₂₃ = 3.0, C₃₃ = 7.8, C₄₄ = −13.7, C₅₅ = 2.6, C₆₆ = −2.7 (atoms relaxed under strains of about 1%, x along a and y in the plane of a and b). By those the crystal would be mechanically unstable. These numbers may be far off, and don't count as results.", "That fit includes the lower structure's stress, so its numbers aren't this crystal's."]}, "run_times": {"this_calculation": ["Our DFT code, BLYP relaxation in a fixed cell for the elastic constants, 6 runs (28 atoms, 18 k-points): from 20 s (5 steps) to 63 s (7 steps) on 16 vCPUs, summing to 3.5 min."]}}